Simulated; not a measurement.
{"material": "amorphous SiO₂/largely crystalline HfO₂ with an oxide layer of 50% La and 50% Li", "family": "dipole layers between amorphous silica and largely crystalline hafnia", "design": {"dopant": "La", "codopant": "Li", "share": 50}, "added_cations_1e14_per_cm2": {"La": 3.63, "Li": 3.63}, "method": "Learned potentials made this structure. NEP89 quenched the two films, and PET-MAD relaxed them, and then, with every mass set to 25 u, melted the middle of the stack at 5000 K, held it at 3200 K for 4.5 ps, cooled it to 1400 K in 9 ps and then to 100 K, and relaxed it. r²SCAN at 500 eV (PAW, Γ point, dipole correction) then relaxed it for up to 12 steps, towards 0.12 eV/Å. Atoms tagged 0 stayed where the potentials put them, and those tagged 2 moved as one body. The undoped stacks' and crystalline oxides' values were calculated beforehand in the DFT code, with the same PAW files. A threshold shift is the vacuum step of a blank, which is the same stack with a layer of HfO₂, less this stack's.", "check_against_measurements": "This method missed its check: for six elements, differences between mean shifts were 0.32 V off, where 0.25 was allowed and predicting no change gives 0.44. That supports a large change's direction, and not its size. The other quantities are unchecked. No measured shift was compared for Li.", "limits": "There is no silicon channel, gate metal or fixed charge, and the layer was put at the interface by hand. The potentials have no explicit long-range electrostatics. PET-MAD's energies favour large dipoles more than r²SCAN's do, so it probably exaggerates differences between layers. The slab's free faces can set its gap. The melt's height is fixed by an assumed volume for each oxide, which the added thickness mostly repeats.", "note": "This is one small glass. Its step scatters from glass to glass by 0.6 to 1.2 V, depending on the layer, so only the mean of many is a prediction. A state's shares are as the DFT code divides it among the atoms, and another division would give other shares.", "zero_of_the_shifts": "The blank only adds HfO₂ to HfO₂, which should shift nothing, yet its vacuum step lies 0.26 ± 0.05 V from that of the stack with no layer, for an unknown cause. So the zero of these shifts is unsure by about that much, and those from the blank were mostly more negative than the measured ones.", "threshold_shift_of_all_cells_V": {"mean": -0.989, "standard_error": 0.079, "cells": 128, "mean_from_the_stack_with_no_layer": -0.724}, "r2SCAN": {"vacuum_step_hafnia_less_silica_eV": -0.133, "slab_gap_eV": 4.047, "highest_filled_state_shares": {"O": 0.95, "Si": 0.0, "Hf": 0.04, "Li": 0.0, "La": 0.0}, "lowest_empty_state_shares": {"O": 0.27, "Si": 0.01, "Hf": 0.22, "Li": 0.01, "La": 0.49}, "threshold_shift_V": -1.156, "largest_force_left_eV_per_angstrom": 0.107, "dopants": {"La": {"effective_coordination_number": 4.87, "oxygen_bond_angstrom": 2.432, "share_of_its_oxygens_on_Si": 0.58, "share_of_its_oxygens_on_Hf": 0.58}, "Li": {"effective_coordination_number": 3.22, "oxygen_bond_angstrom": 1.977, "share_of_its_oxygens_on_Si": 0.69, "share_of_its_oxygens_on_Hf": 0.31}}, "Si_O_Si_bridges": 40, "oxygens_on_one_Si": 16, "O_O_bonds": 0}, "structure_from_the_learned_potentials": {"cell_angstrom": [10.5, 10.5, 28.0], "elements": "O O O Si O Si Si Si Si O O O Si O O Si O O Si O Si O O Si O Si O Si O Si O O O O O Si O O Si O Si O O O O O O Si O O O O O O O Si O Si Si Si Si O Si O O O O O Si O O O O Hf O Hf Hf O O O O O O O O O Hf Hf O O O Hf O Hf O O O O Hf O Hf O O O Hf O Hf Hf O O O O Hf Hf Hf O Hf Hf O Hf O O O Hf Hf Hf O O O Hf O Hf O O O O O O O O Hf O O O Li Li La O O O La O O La O La Li Li O O", "tags": "1010011110010111110000110000100011111101010100100001000111101011010101002212212212222111212111222221221121112122122111121111221212211121211112221111111111111111", "positions_angstrom": [[2.582, 7.404, 10.653], [8.64, 5.703, 7.57], [2.072, 9.73, 9.214], [5.654, 4.928, 6.761], [6.681, 10.021, 8.87], [6.103, 0.994, 9.166], [9.074, 7.757, 15.536], [3.176, 4.876, 14.112], [1.532, 4.722, 9.316], [6.353, 4.644, 8.207], [8.553, 8.902, 7.452], [0.241, 4.178, 10.104], [1.719, 0.686, 8.551], [6.356, 9.001, 11.501], [2.767, 4.92, 10.336], [1.339, 1.429, 11.531], [4.961, 0.634, 10.269], [8.834, 3.045, 11.633], [2.967, 1.622, 5.982], [2.766, 3.223, 5.671], [8.082, 9.222, 8.95], [2.188, 3.916, 8.04], [7.993, 7.742, 9.588], [10.196, 3.905, 11.636], [8.873, 7.211, 5.423], [7.969, 4.474, 8.417], [9.904, 9.843, 5.411], [2.728, 4.519, 6.625], [9.613, 10.187, 16.939], [0.227, 0.651, 5.952], [0.451, 7.987, 6.793], [4.494, 1.259, 5.489], [6.409, 2.422, 12.395], [9.198, 10.05, 9.812], [8.082, 4.949, 9.936], [2.946, 8.369, 9.374], [1.489, 1.588, 9.9], [9.292, 8.508, 12.049], [8.563, 2.838, 6.029], [0.311, 0.19, 11.878], [8.208, 5.837, 6.0], [7.16, 1.962, 9.939], [2.876, 1.287, 7.576], [7.226, 3.157, 17.2], [8.455, 3.114, 7.643], [5.592, 3.574, 5.895], [8.33, 6.439, 14.811], [9.53, 8.482, 6.239], [0.432, 0.506, 7.568], [6.58, 5.996, 5.952], [1.726, 0.815, 5.29], [1.807, 4.606, 14.949], [4.114, 5.325, 6.886], [0.811, 6.047, 8.579], [7.326, 1.817, 5.614], [9.372, 9.988, 11.442], [3.888, 9.47, 12.057], [5.004, 9.578, 10.884], [3.446, 0.016, 13.217], [1.43, 6.865, 7.327], [7.66, 1.968, 11.518], [1.761, 5.754, 6.176], [3.432, 6.112, 11.276], [0.779, 2.802, 12.205], [8.563, 4.352, 5.344], [4.06, 5.639, 15.35], [5.712, 1.647, 7.728], [5.04, 6.062, 11.154], [5.797, 2.002, 6.157], [8.258, 0.54, 12.033], [2.737, 7.598, 7.957], [9.898, 2.016, 5.648], [8.16, 3.091, 20.896], [9.634, 10.09, 22.281], [4.374, 1.273, 18.847], [9.636, 3.09, 22.281], [1.797, 8.34, 21.178], [1.731, 10.344, 16.887], [0.43, 4.838, 22.649], [2.91, 6.59, 20.893], [6.865, 1.344, 19.01], [5.631, 6.592, 20.7], [8.489, 1.341, 22.71], [3.238, 4.84, 22.708], [8.158, 6.593, 20.897], [10.06, 5.155, 12.629], [5.712, 3.112, 18.495], [5.561, 9.989, 18.562], [0.429, 8.34, 22.652], [5.342, 8.076, 14.908], [5.63, 10.09, 20.7], [3.14, 1.337, 17.359], [1.596, 4.834, 19.018], [2.908, 4.664, 17.013], [0.383, 3.089, 20.693], [5.678, 1.339, 22.656], [2.912, 3.09, 20.893], [8.489, 8.342, 22.71], [4.384, 3.089, 22.283], [1.667, 1.323, 19.025], [7.047, 1.341, 21.185], [3.237, 1.341, 22.706], [3.948, 3.528, 13.738], [10.492, 8.11, 14.791], [7.049, 4.841, 21.183], [1.096, 8.381, 18.923], [5.605, 6.654, 18.659], [0.379, 10.266, 18.456], [0.381, 10.089, 20.694], [6.772, 4.833, 19.163], [0.381, 6.59, 20.694], [8.49, 4.842, 22.709], [0.406, 6.541, 18.336], [7.045, 8.341, 21.186], [1.799, 4.838, 21.178], [9.612, 1.589, 18.57], [6.238, 6.232, 15.174], [5.703, 2.638, 14.2], [9.504, 7.281, 17.062], [4.381, 10.089, 22.284], [9.89, 4.632, 17.64], [1.762, 2.962, 17.089], [1.88, 6.451, 17.018], [6.195, 9.94, 15.292], [1.798, 1.34, 21.177], [9.634, 6.59, 22.281], [4.784, 0.58, 13.98], [5.678, 4.839, 22.654], [6.942, 10.154, 17.141], [4.382, 6.588, 22.284], [5.633, 3.089, 20.699], [8.157, 1.366, 17.093], [4.345, 2.922, 16.755], [6.644, 6.263, 17.006], [3.236, 8.34, 22.706], [6.742, 8.334, 19.145], [0.429, 1.341, 22.649], [4.381, 8.194, 18.136], [6.557, 4.411, 14.458], [8.025, 8.958, 15.108], [0.384, 3.126, 18.582], [2.909, 10.09, 20.894], [8.158, 10.091, 20.897], [5.677, 8.34, 22.659], [5.864, 4.665, 10.157], [10.458, 7.252, 13.02], [7.368, 7.043, 11.593], [6.974, 1.325, 15.18], [9.597, 2.15, 15.671], [4.471, 10.345, 16.619], [9.93, 4.288, 15.106], [2.683, 1.183, 12.367], [2.424, 9.851, 14.273], [0.1, 10.49, 14.901], [4.497, 8.696, 9.598], [3.089, 8.353, 16.108], [7.952, 4.874, 17.732], [9.348, 6.447, 9.203], [2.966, 5.895, 12.838], [4.346, 5.001, 18.331]]}, "structure_after_r2SCAN": {"cell_angstrom": [10.5, 10.5, 28.0], "elements": "O O O Si O Si Si Si Si O O O Si O O Si O O Si O Si O O Si O Si O Si O Si O O O O O Si O O Si O Si O O O O O O Si O O O O O O O Si O Si Si Si Si O Si O O O O O Si O O O O Hf O Hf Hf O O O O O O O O O Hf Hf O O O Hf O Hf O O O O Hf O Hf O O O Hf O Hf Hf O O O O Hf Hf Hf O Hf Hf O Hf O O O Hf Hf Hf O O O Hf O Hf O O O O O O O O Hf O O O Li Li La O O O La O O La O La Li Li O O", "tags": "1010011110010111110000110000100011111101010100100001000111101011010101002212212212222111212111222221221121112122122111121111221212211121211112221111111111111111", "positions_angstrom": [[2.547, 7.429, 10.594], [8.64, 5.703, 7.57], [2.072, 9.755, 9.228], [5.654, 4.928, 6.761], [6.681, 10.021, 8.87], [6.115, 1.0, 9.156], [8.816, 7.923, 15.266], [2.948, 4.964, 13.98], [1.488, 4.706, 9.287], [6.353, 4.644, 8.207], [8.553, 8.902, 7.452], [0.134, 4.156, 9.966], [1.719, 0.686, 8.551], [6.272, 9.009, 11.544], [2.679, 4.915, 10.345], [1.241, 1.6, 11.436], [4.975, 0.656, 10.257], [8.764, 3.096, 11.697], [2.967, 1.622, 5.982], [2.766, 3.223, 5.671], [8.082, 9.222, 8.95], [2.188, 3.916, 8.04], [8.02, 7.765, 9.62], [10.073, 4.023, 11.509], [8.873, 7.211, 5.423], [7.969, 4.474, 8.417], [9.904, 9.843, 5.411], [2.728, 4.519, 6.625], [9.304, 10.34, 16.717], [0.227, 0.651, 5.952], [0.451, 7.987, 6.793], [4.494, 1.259, 5.489], [6.269, 2.565, 12.245], [9.17, 10.128, 9.763], [8.082, 4.932, 9.939], [2.948, 8.394, 9.35], [1.402, 1.667, 9.81], [9.28, 8.653, 12.012], [8.563, 2.838, 6.029], [0.186, 0.401, 11.828], [8.208, 5.837, 6.0], [7.171, 2.003, 9.882], [2.876, 1.287, 7.576], [6.899, 3.306, 16.925], [8.455, 3.114, 7.643], [5.592, 3.574, 5.895], [8.015, 6.678, 14.464], [9.53, 8.482, 6.239], [0.432, 0.506, 7.568], [6.58, 5.996, 5.952], [1.726, 0.815, 5.29], [1.56, 4.716, 14.77], [4.114, 5.325, 6.886], [0.811, 6.047, 8.579], [7.326, 1.817, 5.614], [9.296, 10.116, 11.388], [3.759, 9.527, 11.94], [4.965, 9.6, 10.858], [3.282, 0.127, 13.031], [1.43, 6.865, 7.327], [7.568, 2.053, 11.48], [1.761, 5.754, 6.176], [3.364, 6.136, 11.223], [0.724, 2.99, 12.105], [8.563, 4.352, 5.344], [3.817, 5.756, 15.2], [5.712, 1.647, 7.728], [4.969, 6.061, 11.153], [5.797, 2.002, 6.157], [8.127, 0.607, 11.986], [2.737, 7.598, 7.957], [9.898, 2.016, 5.648], [7.847, 3.248, 20.628], [9.32, 10.247, 22.013], [4.072, 1.424, 18.606], [9.322, 3.248, 22.013], [1.483, 8.497, 20.91], [1.429, 10.496, 16.633], [0.116, 4.996, 22.381], [2.596, 6.747, 20.625], [6.569, 1.493, 18.73], [5.317, 6.749, 20.432], [8.175, 1.499, 22.442], [2.924, 4.998, 22.44], [7.845, 6.751, 20.629], [9.914, 5.35, 12.395], [5.4, 3.283, 18.234], [5.255, 10.129, 18.294], [0.116, 8.498, 22.384], [5.102, 8.222, 14.706], [5.316, 10.248, 20.432], [2.854, 1.484, 17.114], [1.29, 4.987, 18.745], [2.58, 4.818, 16.844], [0.07, 3.247, 20.425], [5.364, 1.497, 22.388], [2.598, 3.248, 20.625], [8.176, 8.5, 22.442], [4.07, 3.246, 22.015], [1.365, 1.476, 18.768], [6.733, 1.499, 20.917], [2.923, 1.498, 22.438], [3.731, 3.632, 13.582], [10.293, 8.235, 14.625], [6.735, 4.998, 20.915], [0.781, 8.53, 18.647], [5.335, 6.804, 18.399], [0.088, 10.416, 18.204], [0.067, 10.246, 20.426], [6.49, 4.99, 18.893], [0.068, 6.748, 20.426], [8.177, 5.0, 22.441], [0.082, 6.695, 18.071], [6.731, 8.499, 20.918], [1.485, 4.996, 20.91], [9.31, 1.737, 18.345], [5.922, 6.36, 14.946], [5.508, 2.786, 14.04], [9.168, 7.404, 16.792], [4.067, 10.247, 22.016], [9.584, 4.78, 17.385], [1.466, 3.101, 16.859], [1.561, 6.607, 16.768], [5.969, 10.069, 15.042], [1.484, 1.498, 20.909], [9.321, 6.748, 22.013], [4.61, 0.713, 13.774], [5.365, 4.997, 22.386], [6.664, 10.261, 16.899], [4.068, 6.746, 22.016], [5.319, 3.247, 20.431], [7.845, 1.494, 16.898], [4.044, 3.079, 16.527], [6.394, 6.404, 16.747], [2.923, 8.498, 22.438], [6.448, 8.485, 18.876], [0.115, 1.498, 22.381], [4.09, 8.329, 17.873], [6.36, 4.561, 14.213], [7.849, 9.185, 14.82], [0.073, 3.264, 18.325], [2.595, 10.248, 20.626], [7.844, 10.249, 20.629], [5.363, 8.498, 22.391], [5.869, 4.669, 10.2], [10.492, 7.404, 12.875], [7.404, 7.083, 11.671], [6.77, 1.456, 14.965], [9.344, 2.316, 15.472], [4.191, 10.502, 16.377], [9.633, 4.421, 14.887], [2.624, 1.325, 12.162], [2.195, 10.015, 14.044], [-0.195, 10.638, 14.675], [4.498, 8.722, 9.553], [2.785, 8.507, 15.873], [7.647, 5.004, 17.459], [9.34, 6.446, 9.223], [2.792, 6.026, 12.75], [4.062, 5.148, 18.113]]}, "run_times": ["melt and quench of 2 cells with the learned potential PET-MAD, 64 runs (160 atoms): 3,018 to 5,734 s each on 4 vCPUs (AMD EPYC, Intel Xeon).", "r²SCAN relaxation, 128 runs (160 atoms): 147 to 932 s each on 16 vCPUs (AMD EPYC, Intel Xeon).", "HSE06 single point, 4 runs (160 atoms): 391 to 880 s each on 16 vCPUs (AMD EPYC, Intel Xeon)."]}